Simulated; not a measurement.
{"material": "amorphous SiO₂/largely crystalline HfO₂ with an oxide layer of Ga, at 10.9×10¹⁴ cations/cm²", "family": "thinner and thicker dipole layers between amorphous silica and largely crystalline hafnia", "design": {"dopant": "Ga", "codopant": null, "share": 50, "cations": 12}, "added_cations_1e14_per_cm2": {"Ga": 10.88}, "method": "Learned potentials made this structure. NEP89 quenched the two films, and PET-MAD relaxed them, and then, with every mass set to 25 u, melted the middle of the stack at 5000 K, held it at 3200 K for 4.5 ps, cooled it to 1400 K in 9 ps and then to 100 K, and relaxed it. r²SCAN at 500 eV (PAW, Γ point, dipole correction) then relaxed it for up to 12 steps, towards 0.12 eV/Å. Atoms tagged 0 stayed where the potentials put them, and those tagged 2 moved as one body. The undoped stacks' and crystalline oxides' values were calculated beforehand in the DFT code, with the same PAW files. A threshold shift is the vacuum step of a blank, which is the same stack with a layer of HfO₂, less this stack's. The blank's layer has as many cations as this one. What HSE06 adds to the blank is taken from a blank with eight. No cell was tested for whether bonds still join the silica to the hafnia.", "check_against_measurements": "At this dose the method failed its check. With La, Al and Y, mean shifts from the blank were 0.37 V off, where predicting no shift gives 0.29, though the three came out in the measured order. From the stack with no layer, which wasn't the check's zero, they were 0.20 V off. The measured values were interpolated or scaled from other doses, and the other elements and quantities are unchecked at this one. No measured shift was compared for Ga.", "limits": "There is no silicon channel, gate metal or fixed charge, and the layer was put at the interface by hand. The potentials have no explicit long-range electrostatics. PET-MAD's energies favour large dipoles more than r²SCAN's do, so it probably exaggerates differences between layers. The slab's free faces can set its gap. The melt's height is fixed by an assumed volume for each oxide, which the added thickness mostly repeats.", "note": "This is one small glass. Its step scatters from glass to glass by 0.6 to 1.2 V, depending on the layer, so only the mean of many is a prediction. A state's shares are as the DFT code divides it among the atoms, and another division would give other shares.", "zero_of_the_shifts": "The blank only adds HfO₂ to HfO₂, which should shift nothing, yet its vacuum step lies 0.41 ± 0.05 V from that of the stack with no layer, for an unknown cause. So the zero of these shifts is unsure by about that much, and those from the blank were mostly more negative than the measured ones.", "threshold_shift_of_all_cells_V": {"mean": 0.132, "standard_error": 0.076, "cells": 128, "mean_from_the_stack_with_no_layer": 0.542}, "r2SCAN": {"vacuum_step_hafnia_less_silica_eV": -1.481, "slab_gap_eV": 3.571, "highest_filled_state_shares": {"O": 0.96, "Si": 0.0, "Hf": 0.03, "Ga": 0.01}, "lowest_empty_state_shares": {"O": 0.59, "Si": 0.02, "Hf": 0.11, "Ga": 0.28}, "threshold_shift_V": 0.023, "largest_force_left_eV_per_angstrom": 0.197, "dopants": {"Ga": {"effective_coordination_number": 4.29, "oxygen_bond_angstrom": 1.885, "share_of_its_oxygens_on_Si": 0.17, "share_of_its_oxygens_on_Hf": 0.69}}, "Si_O_Si_bridges": 45, "oxygens_on_one_Si": 6, "O_O_bonds": 0}, "structure_from_the_learned_potentials": {"cell_angstrom": [10.5, 10.5, 29.0], "elements": "O O O O O O O O O Si O O Si Si O Si Si Si O O O O O O O Si O O O O O Si O O O O O O O O O O Si Si Si O Si O O O Si O O O Si Si O O Si Si Si O Si O Si Si O O Si O Si Si O Hf O O O O O O O Hf Hf O O O Hf Hf O Hf O O O Hf Hf O Hf O O O Hf O O O O O O Hf O O O O Hf O O Hf O Hf Hf O O O O Hf O Hf O O O O O Hf O Hf Hf O Hf Hf O Hf O Hf O O O O Ga O O O O O O Ga Ga O O O Ga O Ga O O O Ga Ga Ga Ga O Ga O Ga O Ga", "tags": "100100010010101110101101110110001101111000110010000000101110111110110000222121121221112121122211111112121211212221111122122112111222221221222122111111111111111111111111111111", "positions_angstrom": [[2.314, 2.834, 9.791], [7.977, 2.748, 6.684], [0.426, 9.484, 7.266], [2.401, 7.585, 10.841], [2.584, 2.646, 5.556], [4.185, 0.449, 6.017], [9.515, 9.741, 5.079], [1.281, 5.774, 9.411], [2.039, 4.202, 7.583], [7.746, 1.691, 7.879], [0.312, 9.264, 11.832], [6.371, 1.012, 7.423], [2.581, 1.323, 9.282], [0.568, 9.525, 5.64], [6.555, 6.547, 13.506], [5.301, 4.988, 9.615], [1.508, 6.259, 10.908], [9.56, 9.828, 8.054], [6.41, 0.213, 10.273], [1.297, 8.131, 5.142], [8.532, 5.955, 10.033], [4.121, 0.853, 9.388], [8.597, 4.931, 5.442], [8.544, 7.963, 11.656], [7.707, 2.178, 9.412], [1.869, 3.461, 11.228], [0.085, 3.268, 6.054], [8.685, 5.231, 12.622], [5.638, 6.107, 10.816], [8.351, 9.051, 7.298], [9.152, 0.88, 7.884], [5.559, 10.349, 6.675], [2.961, 2.801, 12.265], [0.129, 6.504, 11.642], [2.138, 6.81, 7.318], [1.736, 0.37, 10.325], [9.641, 9.16, 9.507], [5.313, 2.317, 13.024], [2.322, 5.02, 11.53], [9.245, 4.48, 8.026], [2.243, 1.184, 7.709], [7.773, 6.522, 7.393], [9.03, 6.412, 11.49], [3.603, 8.406, 11.482], [9.147, 3.828, 6.518], [1.614, 5.299, 5.26], [4.5, 3.398, 12.17], [8.038, 7.598, 5.057], [1.598, 0.23, 5.307], [6.657, 4.666, 8.653], [1.607, 3.85, 6.064], [4.051, 5.562, 8.576], [10.165, 6.702, 6.422], [6.602, 9.758, 5.536], [7.586, 1.284, 10.775], [1.216, 6.734, 5.983], [0.289, 3.343, 11.337], [4.693, 4.837, 12.925], [5.147, 10.104, 9.42], [2.69, 1.112, 6.139], [5.365, 6.238, 12.459], [4.348, 7.531, 12.617], [9.374, 9.26, 11.095], [4.574, 8.919, 10.351], [1.468, 10.393, 11.863], [8.066, 5.465, 8.574], [4.906, 3.682, 10.568], [8.676, 0.188, 11.32], [8.619, 6.443, 6.021], [5.19, 9.317, 7.907], [2.451, 5.576, 8.331], [8.099, 9.102, 5.687], [5.448, 3.922, 22.126], [3.978, 7.423, 23.513], [2.682, 2.176, 23.888], [6.634, 5.638, 20.357], [5.125, 9.172, 23.939], [1.024, 5.704, 16.354], [4.202, 7.19, 18.18], [7.977, 3.924, 21.936], [7.808, 2.445, 11.899], [6.564, 5.672, 22.417], [1.314, 2.176, 22.413], [3.475, 7.561, 15.378], [8.794, 5.08, 19.231], [1.669, 0.786, 17.988], [1.315, 9.174, 22.411], [9.781, 5.217, 17.553], [10.376, 2.172, 23.94], [2.752, 0.474, 19.751], [8.114, 1.549, 17.816], [2.683, 9.177, 23.886], [2.681, 5.679, 23.887], [3.978, 0.423, 23.516], [10.156, 1.854, 18.18], [4.058, 1.603, 18.67], [2.443, 4.162, 19.824], [9.334, 2.344, 19.878], [10.348, 1.046, 15.693], [1.452, 5.812, 20.247], [7.95, 7.126, 19.819], [2.728, 7.424, 21.929], [1.765, 7.977, 18.116], [5.123, 5.672, 23.939], [10.207, 8.622, 16.664], [7.932, 5.676, 23.892], [9.598, 7.331, 18.706], [5.422, 8.913, 18.011], [0.198, 3.925, 22.127], [7.529, 1.206, 14.874], [0.199, 7.425, 22.126], [10.376, 9.174, 23.939], [9.229, 7.424, 23.519], [1.466, 9.191, 20.239], [6.202, 0.207, 18.519], [3.667, 9.379, 14.538], [2.196, 2.85, 15.782], [1.737, 7.576, 16.184], [3.977, 3.922, 23.517], [7.978, 0.424, 21.934], [6.936, 8.921, 16.467], [7.934, 2.176, 23.894], [7.979, 7.423, 21.934], [3.35, 1.267, 16.731], [6.385, 3.809, 18.409], [6.565, 2.175, 22.419], [9.729, 10.386, 18.942], [7.224, 9.036, 20.162], [3.49, 4.434, 17.993], [2.728, 0.425, 21.93], [5.45, 0.425, 22.126], [9.23, 0.423, 23.517], [0.199, 0.424, 22.122], [1.313, 5.676, 22.413], [2.92, 7.5, 19.776], [5.124, 2.173, 23.943], [6.566, 9.174, 22.416], [7.88, 0.481, 19.697], [5.452, 7.423, 22.125], [9.228, 3.924, 23.52], [7.934, 9.177, 23.891], [5.312, 5.519, 18.739], [2.725, 3.925, 21.932], [10.375, 5.675, 23.941], [4.036, 9.282, 19.635], [5.202, 2.123, 16.249], [8.488, 7.979, 16.204], [2.765, 0.662, 14.877], [8.603, 6.15, 15.908], [0.974, 0.986, 12.894], [8.714, 9.048, 14.565], [1.383, 8.921, 14.719], [6.77, 2.13, 20.325], [7.075, 9.925, 14.858], [0.197, 8.852, 18.703], [7.412, 3.736, 14.834], [10.098, 3.029, 14.051], [1.79, 2.224, 20.312], [6.1, 2.394, 14.624], [0.868, 3.872, 18.318], [10.326, 9.789, 15.142], [9.487, 3.422, 16.795], [5.488, 9.823, 14.059], [4.141, 9.845, 16.647], [1.189, 1.866, 14.48], [7.75, 5.444, 14.315], [9.334, 3.322, 12.39], [7.871, 3.634, 19.951], [2.904, 9.63, 12.37], [8.864, 2.44, 15.33], [3.965, 5.612, 20.189], [2.065, 4.262, 16.866], [6.658, 7.115, 18.28], [6.101, 2.026, 17.97]]}, "structure_after_r2SCAN": {"cell_angstrom": [10.5, 10.5, 29.0], "elements": "O O O O O O O O O Si O O Si Si O Si Si Si O O O O O O O Si O O O O O Si O O O O O O O O O O Si Si Si O Si O O O Si O O O Si Si O O Si Si Si O Si O Si Si O O Si O Si Si O Hf O O O O O O O Hf Hf O O O Hf Hf O Hf O O O Hf Hf O Hf O O O Hf O O O O O O Hf O O O O Hf O O Hf O Hf Hf O O O O Hf O Hf O O O O O Hf O Hf Hf O Hf Hf O Hf O Hf O O O O Ga O O O O O O Ga Ga O O O Ga O Ga O O O Ga Ga Ga Ga O Ga O Ga O Ga", "tags": "100100010010101110101101110110001101111000110010000000101110111110110000222121121221112121122211111112121211212221111122122112111222221221222122111111111111111111111111111111", "positions_angstrom": [[2.24, 2.791, 9.783], [7.977, 2.748, 6.684], [0.426, 9.484, 7.266], [2.352, 7.58, 10.717], [2.584, 2.646, 5.556], [4.185, 0.449, 6.017], [9.515, 9.741, 5.079], [1.231, 5.743, 9.368], [2.039, 4.202, 7.583], [7.746, 1.691, 7.879], [0.245, 9.246, 11.811], [6.371, 1.012, 7.423], [2.55, 1.293, 9.274], [0.568, 9.525, 5.64], [6.437, 6.515, 13.478], [5.288, 4.976, 9.583], [1.447, 6.262, 10.854], [9.56, 9.828, 8.054], [6.393, 0.204, 10.251], [1.297, 8.131, 5.142], [8.519, 5.974, 10.018], [4.087, 0.822, 9.426], [8.597, 4.931, 5.442], [8.471, 7.973, 11.634], [7.691, 2.181, 9.406], [1.779, 3.476, 11.186], [0.085, 3.268, 6.054], [8.618, 5.245, 12.572], [5.605, 6.07, 10.799], [8.351, 9.051, 7.298], [9.152, 0.88, 7.884], [5.559, 10.349, 6.675], [2.866, 2.822, 12.223], [0.087, 6.53, 11.618], [2.138, 6.81, 7.318], [1.664, 0.277, 10.2], [9.604, 9.153, 9.501], [5.225, 2.186, 12.788], [2.261, 5.033, 11.493], [9.245, 4.48, 8.026], [2.243, 1.184, 7.709], [7.773, 6.522, 7.393], [8.987, 6.436, 11.476], [3.549, 8.371, 11.403], [9.147, 3.828, 6.518], [1.614, 5.299, 5.26], [4.415, 3.351, 12.056], [8.038, 7.598, 5.057], [1.598, 0.23, 5.307], [6.657, 4.666, 8.653], [1.607, 3.85, 6.064], [4.051, 5.562, 8.576], [10.165, 6.702, 6.422], [6.602, 9.758, 5.536], [7.544, 1.288, 10.763], [1.216, 6.734, 5.983], [0.192, 3.437, 11.234], [4.643, 4.754, 12.87], [5.129, 10.085, 9.422], [2.69, 1.112, 6.139], [5.274, 6.182, 12.422], [4.215, 7.45, 12.556], [9.308, 9.263, 11.079], [4.595, 8.871, 10.338], [1.416, 10.355, 11.749], [8.066, 5.465, 8.574], [4.834, 3.661, 10.476], [8.633, 0.198, 11.32], [8.619, 6.443, 6.021], [5.19, 9.317, 7.907], [2.451, 5.576, 8.331], [8.099, 9.102, 5.687], [5.118, 3.768, 21.804], [3.648, 7.269, 23.191], [2.353, 2.022, 23.566], [6.381, 5.476, 20.039], [4.795, 9.018, 23.617], [0.808, 5.539, 16.001], [4.036, 7.115, 17.984], [7.648, 3.77, 21.614], [7.734, 2.46, 11.875], [6.235, 5.518, 22.095], [0.984, 2.022, 22.091], [3.312, 7.432, 15.273], [8.654, 5.031, 19.039], [1.427, 0.527, 17.7], [0.985, 9.02, 22.089], [9.629, 5.067, 17.32], [10.046, 2.018, 23.618], [2.478, 0.346, 19.474], [7.94, 1.336, 17.48], [2.354, 9.023, 23.564], [2.352, 5.524, 23.565], [3.648, 0.268, 23.194], [10.001, 1.695, 17.961], [3.65, 1.644, 18.496], [2.233, 3.965, 19.503], [9.058, 2.24, 19.571], [10.2, 0.941, 15.445], [1.199, 5.597, 19.923], [7.687, 6.95, 19.492], [2.398, 7.27, 21.607], [1.478, 7.617, 17.882], [4.793, 5.518, 23.616], [10.207, 8.652, 16.439], [7.602, 5.521, 23.57], [9.182, 7.346, 18.172], [5.288, 8.807, 17.882], [-0.132, 3.771, 21.805], [7.412, 1.081, 14.639], [-0.131, 7.271, 21.804], [10.046, 9.02, 23.617], [8.899, 7.27, 23.197], [1.175, 9.016, 19.928], [5.883, 0.225, 18.258], [3.558, 9.248, 14.435], [2.107, 2.727, 15.533], [1.51, 7.416, 15.897], [3.647, 3.768, 23.195], [7.648, 0.27, 21.612], [6.854, 8.879, 16.412], [7.604, 2.022, 23.571], [7.65, 7.269, 21.612], [3.217, 1.157, 16.534], [6.289, 3.728, 18.061], [6.236, 2.02, 22.096], [9.476, 10.256, 18.731], [6.828, 8.88, 19.743], [3.323, 4.358, 17.653], [2.398, 0.27, 21.608], [5.12, 0.27, 21.804], [8.901, 0.269, 23.195], [-0.131, 0.27, 21.8], [0.983, 5.522, 22.091], [2.684, 7.334, 19.494], [4.795, 2.019, 23.621], [6.236, 9.02, 22.094], [7.607, 0.375, 19.39], [5.122, 7.269, 21.803], [8.898, 3.769, 23.198], [7.604, 9.022, 23.569], [5.062, 5.369, 18.411], [2.396, 3.77, 21.61], [10.045, 5.52, 23.619], [3.748, 9.173, 19.399], [5.052, 2.014, 15.976], [8.429, 7.899, 16.273], [2.569, 0.49, 14.728], [8.507, 6.066, 15.773], [0.923, 1.043, 12.662], [8.584, 8.891, 14.483], [1.231, 8.748, 14.407], [6.518, 2.034, 20.014], [6.974, 9.783, 14.746], [0.019, 8.781, 18.368], [7.281, 3.645, 14.648], [10.005, 3.0, 13.938], [1.383, 2.06, 19.99], [6.013, 2.28, 14.376], [0.733, 3.71, 17.987], [10.212, 9.683, 14.86], [9.249, 3.288, 16.633], [5.377, 9.702, 13.955], [4.0, 9.753, 16.481], [1.056, 1.782, 14.305], [7.634, 5.389, 14.239], [9.256, 3.366, 12.302], [7.638, 3.55, 19.653], [2.848, 9.609, 12.254], [8.733, 2.307, 15.126], [3.729, 5.43, 19.896], [1.91, 4.175, 16.534], [6.447, 6.901, 17.957], [6.096, 1.962, 17.56]]}, "run_times": ["melt and quench of 2 cells with the learned potential PET-MAD, 64 runs (174 atoms): 2,351 to 6,699 s each on 4 vCPUs (AMD EPYC, Intel Xeon).", "r²SCAN relaxation, 128 runs (174 atoms): 99 to 1,350 s each on 16 vCPUs (AMD EPYC, Intel Xeon).", "HSE06 single point, 4 runs (174 atoms): 418 to 975 s each on 16 vCPUs (AMD EPYC, Intel Xeon)."]}